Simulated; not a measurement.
{"formula": "RbCuCoCl4", "space_group": "P2_1/m", "property": "relaxed structure and formation energy", "method": {"name": "r²SCAN+U+rVV10 (U = 2.3 eV on Co)", "program": "dft", "known_error": "On oxides and halides with a U in our tests, it missed measured formation enthalpies by 0.03 eV per atom and volumes by 2% on average. Its competing phases and elements may have used any of our builds. Put on one zero, their energies agreed within 0.13 meV per atom in nine of ten, but about one magnetic run in fifty ended in another state."}, "notes": ["The hull is built from a list of measured and predicted phases of these elements, in the same method. Most of those were relaxed by a learned potential and then loosely by DFT, which in a few left the potential's cell as it was.", "The energies of the metals with a U, and of O₂, F₂ and Cl₂, each have a shift that is fitted to measured formation enthalpies.", "A label such as Cl1 counts that element's sites, in the structure's order.", "The formation energy is relative to bcc Rb, fcc Cu, Co's fitted energy and Cl₂'s fitted energy.", "Our list of phases has no other structure of this formula, so none was compared.", "r²SCAN binds monovalent Cu in halides too weakly against divalent Cu and the metal, by 0.3 to 0.5 eV for each Cu atom in our tests against measurement. So it makes the real CuCl, CuBr and CuI unstable, and halides with less Cu too stable.", "In our tests on five chlorides and bromides, the gap in r²SCAN with a U was up to 1.5 eV too narrow.", "r²SCAN+U+rVV10 can choose the wrong magnetic order, or give one to a crystal that really has none."], "caution": "Some of these results are doubtful; see the notes after them.", "structure": {"cell": {"a": 5.787, "b": 7.025, "c": 8.869, "beta": 106.65}, "sites": [["Rb", "2e", 0.2333, 0.25, 0.405], ["Cu", "2e", 0.6619, 0.25, 0.8492], ["Co", "2e", 0.1642, 0.25, 0.8194], ["Cl", "2e", 0.0189, 0.25, 1.0305], ["Cl", "2e", 0.8218, 0.25, 0.6072], ["Cl", "4f", 0.3921, -0.0002, 0.7792]], "relaxed_in": "r²SCAN+U+rVV10 (U = 2.3 eV on Co)", "before_relaxation": {"source": "a calculated one from the Alexandria database", "space_group": "P2_1/m", "cell": {"a": 5.769, "b": 7.428, "c": 9.508, "beta": 106.03}, "sites": [["Rb", "2e", 0.208, 0.25, 0.3657], ["Cu", "2e", 0.6312, 0.25, 0.8605], ["Co", "2e", 0.1361, 0.25, 0.7833], ["Cl", "2e", 0.0111, 0.25, 0.9898], ["Cl", "2e", 0.8145, 0.25, 0.5841], ["Cl", "4f", 0.3811, 0.0102, 0.7794]]}}, "values": {"formation_energy_eV_per_atom": -1.224, "energy_above_hull_meV_per_atom": 62, "band_gap_eV": 1.74, "gap_is_direct": false, "least_direct_gap_eV": 1.76, "density_g_per_cm3": 3.36, "volume_Å3_per_atom": 24.68, "magnetic_order": "antiferromagnetic", "kind_of_order_is_decided_in_this_method": true, "net_moment_μB_per_formula_unit": 0.0, "dimensions_of_bonding": 3, "is_polar": false, "nearest_neighbours_Å": {"Cu–Cl": 2.22, "Co–Cl": 2.26, "Rb–Cl": 3.2}, "neighbours": {"Rb": "11 Cl at 3.20 to 3.93 Å and 1 Co at 3.81 Å", "Cu": "4 Cl (1 at 2.22, 2 at 2.31 and 1 at 2.57 Å) and 1 Co at 2.82 Å [CuCl₄, with angles of 97, 99 and 128°]", "Co": "4 Cl (1 at 2.26, 2 at 2.29 and 1 at 2.31 Å) and 1 Cu at 2.82 Å [CoCl₄ tetrahedron, angles 100 to 120°]", "Cl1": "1 Cu at 2.22 Å, 1 Co at 2.26 Å (Cu–Cl–Co 84°) and 1 Rb at 3.20 Å", "Cl2": "1 Co at 2.31 Å, 1 Cu at 2.57 Å (Co–Cl–Cu 75°) and 4 Rb (1 at 3.36, 1 at 3.37 and 2 at 3.53 Å)", "Cl3": "1 Co at 2.29 Å, 1 Cu at 2.31 Å (Co–Cl–Cu 75°) and 3 Rb (1 at 3.53, 1 at 3.63 and 1 at 3.93 Å)"}, "lowest_mixture_of_other_formulas": [{"formula": "RbCoCl3", "space_group": "P6_3/mmc", "share_of_atoms": 0.714, "formation_energy_eV_per_atom": -1.568, "structure_is_from": "the Materials Project"}, {"formula": "Cu3Cl4", "space_group": "I-42m", "share_of_atoms": 0.25, "formation_energy_eV_per_atom": -0.661, "structure_is_from": "OQMD"}, {"formula": "Cu", "share_of_atoms": 0.036}], "energy_above_that_mixture_meV_per_atom": 62}, "notes_on_the_results": {"notes": ["DFT reaches this structure both by itself and after a learned potential has taken the relaxation's first steps. No distortion of lower symmetry was looked for, except any that an order of spins or orbitals brings, so the crystal may be unstable against one.", "Through its 4 Cl, Cu shares edges with 2 Co. Through its 4 Cl, Co shares edges with 2 Cu. That count leaves out Rb.", "Occupations of the d shells' natural orbitals, out of 1 for each spin, with U = 2.3 eV on Co: Co, majority 1.00 × 4, 0.99 and minority 0.99 × 2, 0.13 × 2, 0.11.", "The electrons with a U may settle in several states, and this is the lowest that a search found in this cell.", "The band gap is indirect, from the zone-boundary point k = (0.5, 0, 0) to a point near k = (0.17, 0, −0.3). The least direct gap lies at the zone-boundary point k = (0.5, 0, 0). Here k is in the reciprocal axes of the conventional cell."]}, "run_times": {"relaxation_and_ground_state": ["The learned potential PET-OMat, first guess at the structure, which DFT may not use (14 atoms): 13 s on 4 vCPUs (Intel Xeon).", "r²SCAN+U+rVV10 single point, 12 runs (14 atoms): from 15 s (24 k-points, light settings) to 34 s (24 k-points, spin-polarised) on 4 vCPUs (Intel Xeon), summing to 4.5 min.", "r²SCAN+U+rVV10 single point, 17 runs (spin-polarised): from 10 s (28 atoms, 12 k-points, light settings) to 39 s (14 atoms, 126 k-points) on 16 vCPUs (Intel Xeon), summing to 5.5 min.", "r²SCAN+U+rVV10 search for the lowest filling of the orbitals, 3 runs (14 atoms, spin-polarised, light settings): from 44 s (12 k-points) to 2.3 min (6 k-points) on 4 vCPUs (Intel Xeon), summing to 5.1 min.", "r²SCAN+U+rVV10 relaxation, 4 runs (14 atoms, spin-polarised): from 8 s (30 k-points, 2 steps) to 19 s (16 k-points, 8 steps) on 16 vCPUs (Intel Xeon), summing to 63 s.", "r²SCAN+U+rVV10 single point with band energies, 2 runs (14 atoms, 126 k-points, spin-polarised): 39 s (bands at 16 k-points) and 47 s (bands at 76 k-points) on 16 vCPUs (Intel Xeon).", "Together these used 2.8 vCPU-hours."]}}